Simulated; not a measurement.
{"formula": "InAlS2", "space_group": "C2/m", "property": "band gap", "method": {"name": "HSE06, without phonons or spin–orbit coupling, but for the values that name the coupling", "program": "dft", "known_error": "In our tests on 150 semiconductors to which it gave 1 to 4 eV, HSE06 missed the measured gap by 0.3 eV on average, and was up to about 1 eV too narrow in ionic ones."}, "notes": ["HSE06's band edges were sought on its k-mesh, at points where the ground state's bands lie at or near their edges, and where its own levels pointed to a narrower gap. So a place that symmetry doesn't fix is usually taken from those bands, and is only rough.", "Coordinates of k are in the reciprocal axes of the conventional cell."], "structure": {"cell": {"a": 11.01, "b": 5.777, "c": 6.821, "beta": 113.09}, "sites": [["In", "4i", 0.1663, 0, 0.6251], ["Al", "4g", 0, 0.2507, 0], ["S", "4i", 0.1674, 0, 0.0483], ["S", "4i", 0.4498, 0, 0.7256]], "relaxed_in": "r²SCAN+rVV10", "starting_structure": "a calculated one from the Alexandria database"}, "values": {"band_gap_eV": 2.05, "gap_type": "indirect", "valence_top_at": "near k = (1, 0.17, −0.5)", "conduction_bottom_at": "zone-boundary point k = (1, 0, 0)", "least_direct_gap_eV": 2.16, "least_direct_gap_at": "near k = (0.96, 0.32, −0.49)", "band_gap_with_spin_orbit_eV": 2.04}, "ground_state": {"method": "r²SCAN+rVV10", "program": "dft", "energy_above_hull_meV_per_atom": 115, "band_gap_eV": 1.69, "magnetic_order": "none"}, "notes_on_the_results": {"notes": ["The gap with spin–orbit coupling is HSE06's, less the 0.01 eV that the coupling takes from the gap in r²SCAN on this structure.", "The remaining notes are on the crystal's structure and ground state.", "The crystal's relaxation began in space group C2 with 8 atoms in the primitive cell, and ended within 0.03 Å of the higher symmetry of space group C2/m.", "The crystal lies 115 meV per atom above another structure of this formula, one from OQMD in space group I4/mcm."]}, "run_times": {"this_property": ["HSE06 single point with band energies (8 atoms, 48 k-points, bands at 8 k-points): 29 s on 16 vCPUs (Intel Xeon).", "r²SCAN single point, 2 runs (8 atoms): 13 s (48 k-points) and 27 s (196 k-points) on 4 vCPUs (Intel Xeon).", "r²SCAN single point with band energies, 3 runs (8 atoms, 48 k-points): from 13 s (bands at 17 k-points) to 32 s (bands at 104 k-points) on 4 vCPUs (Intel Xeon), summing to 68 s.", "r²SCAN+SOC single point with band energies (8 atoms, 48 k-points, with a search for the band edges over many further k-points): 12 s on 16 vCPUs (Intel Xeon).", "Together these used 18 vCPU-minutes.", "Of these, the runs added for a study of the band edges with spin–orbit coupling (methods run: r²SCAN, r²SCAN+SOC) used 10 vCPU-minutes.", "A calculation may also rest on runs that weren't added for it."]}}